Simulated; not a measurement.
{"formula": "KNaRuO4", "space_group": "P2_1/m", "property": "magnetic ground state among collinear orders", "method": {"name": "r²SCAN", "program": "dft", "known_error": "On insulators without a U in our tests, it told rightly whether a magnet has a net moment or is an antiferromagnet in 124 of 135, missed measured ordered moments by 0.4 μB on average, and gave an order to 9 of 22 that really have none. Its competing phases and elements may have used any of our builds. Put on one zero, their energies agreed within 0.13 meV per atom in nine of ten, but about one magnetic run in fifty ended in another state."}, "notes": ["The moments are spins alone, and a site's is that within a sphere whose radius is about 0.4 of its atom's shortest bond. That holds only a third to three quarters of a 4d or 5d ion's spin.", "A label such as O1 counts that element's sites, in the structure's order."], "caution": "Some of these results are doubtful; see the notes after them.", "structure": {"cell": {"a": 5.971, "b": 5.932, "c": 7.096, "beta": 107.22}, "sites": [["K", "2e", 0.2294, 0.25, 0.4459], ["Na", "2e", 0.3144, 0.25, 0.961], ["Ru", "2e", 0.77, 0.25, 0.833], ["O", "2e", 0.9502, 0.25, 0.0781], ["O", "2e", 0.9409, 0.25, 0.6683], ["O", "4f", 0.4342, 0.5219, 0.2121]], "relaxed_in": "r²SCAN", "starting_structure": "a calculated one from the Alexandria database"}, "values": {"magnetic_order": "antiferromagnetic", "kind_of_order_is_decided_in_this_method": true, "net_moment_μB_per_formula_unit": 0.0, "site_moments_μB": {"Ru": [0.79, -0.79], "O1": [0.17, -0.17], "O2": [0.16, -0.16], "O3": [0.18, -0.18]}, "list_of_orders": [{"order": "the ground state's order (spins opposed in half of the Ru–Ru pairs at 4.26 Å, all at 5.97 Å and all at 7.10 Å)", "energy_meV_per_magnetic_atom": -4.1}, {"order": "spins opposed in half of the Ru–Ru pairs at 4.26 Å, all at 5.97 Å and none at 7.10 Å", "energy_meV_per_magnetic_atom": -4.0}, {"order": "spins opposed in all of the Ru–Ru pairs at 4.26 Å, none at 5.97 Å and all at 7.10 Å", "energy_meV_per_magnetic_atom": -3.6}, {"order": "spins opposed in all of the Ru–Ru pairs at 4.26 Å, none at 5.97 Å and none at 7.10 Å", "energy_meV_per_magnetic_atom": -3.6}, {"order": "parallel spins", "energy_meV_per_magnetic_atom": 0}]}, "ground_state": {"method": "r²SCAN", "program": "dft", "energy_above_hull_meV_per_atom": 74}, "notes_on_the_results": {"notes": ["By their coarse meshes of k-points, the list's energies can be several meV off.", "Spins are opposed in half of the Ru–Ru pairs at 4.26 Å and in half at 5.42 Å. The spins form (1 1 −1) layers 1.5 to 2.4 Å apart, two up and two down.", "This is the lowest state found from 13 collinear starts. The list's distances and energies, per Ru, are from rougher runs with fewer k-points, on the structure relaxed from parallel spins. With the full k-points, and relaxed only where that promised a gain, this state lies 4.1 meV per Ru below parallel spins. Relaxing this order promised next to no gain, so its structure is the one to which the parallel start relaxed. The list leaves out further states, from −3.2 up.", "Without a U, the gap in r²SCAN of a compound with moments on an open d shell can be several times too narrow.", "The ground state leaves out spin–orbit coupling, which is strong on Ru, and can change or remove the moments, and with them the order and any gap."]}}